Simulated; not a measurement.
{"formula": "Ca3Cu3(AsO4)4", "space_group": "P2_1/c", "property": "effective masses", "method": {"name": "r²SCAN without spin–orbit coupling or phonons, as the bare bands' conductivity masses, averaged over each edge's carriers at 300 K", "program": "The DFT code and BoltzTraP2 26.3.1", "known_error": "We have no test on magnets or on bands as narrow as its electrons' and holes', whose masses depend strongly on the functional, and whose real carriers often hop as small polarons."}, "notes": ["A carrier's mass is the harmonic mean over directions.", "The distance to the next band is the least at one k-point, among the states within 0.1 eV of the edge.", "A density-of-states mass is that of one band with both spins which would hold as many carriers.", "The moments are held in their order, which a real crystal may have lost at 300 K. Another order, even of nearly the same energy, can halve or double a heavy mass.", "Values are capped at 50 mₑ. A heavier mass is only rough, and the interpolation's noise can make it far too light.", "Coordinates of k are in the reciprocal axes of the conventional cell.", "The remaining notes are on the crystal's structure and ground state.", "r²SCAN can choose the wrong magnetic order, or give one to a crystal that really has none."], "caution": "Some of these results are doubtful; see the notes after them.", "values": {"electron_mass_mₑ": 13, "electron_masses_by_direction_mₑ": {"along b": 4.7, "at 7° from the normal to the ab plane": 48, "at 7° from a": "over 50"}, "electron_density_of_states_mass_mₑ": 9.3, "effective_density_of_conduction_states_at_300_K_per_cm3": 7.1e+20, "conduction_bottom_at": "zone-boundary point k = (0.5, 0, 0)", "distance_to_the_next_conduction_band_of_its_spin_eV": 0.0, "distance_to_the_conduction_bottom_of_the_other_spin_eV": 0.02, "hole_mass_mₑ": 8.0, "hole_masses_by_direction_mₑ": {"along b": 3.0, "along a": 28, "normal to the ab plane": "over 50"}, "hole_density_of_states_mass_mₑ": 6.5, "effective_density_of_valence_states_at_300_K_per_cm3": 4.2e+20, "valence_top_at": "zone-boundary point k = (0, 0.5, 0.5)", "distance_to_the_next_valence_band_of_its_spin_eV": 0.0, "distance_to_the_valence_top_of_the_other_spin_eV": 0.27}, "structure": {"cell": {"a": 9.106, "b": 5.042, "c": 16.767, "beta": 116.9}, "sites": [["Ca", "2a", 0, 0, 0], ["Ca", "4e", 0.3055, 0.0342, 0.2679], ["Cu", "2d", 0.5, 0, 0.5], ["Cu", "4e", 0.2081, 0.528, 0.3809], ["As", "4e", 0.0398, 0.514, 0.1595], ["As", "4e", 0.4357, 0.5105, 0.5939], ["O", "4e", 0.0353, 0.6535, 0.6438], ["O", "4e", 0.106, 0.1518, 0.5965], ["O", "4e", 0.1452, 0.5884, 0.8501], ["O", "4e", 0.1911, 0.0453, 0.766], ["O", "4e", 0.2529, 0.5685, 0.5043], ["O", "4e", 0.4192, 0.1974, 0.9216], ["O", "4e", 0.4384, 0.6188, 0.6878], ["O", "4e", 0.4994, 0.1906, 0.6009]], "relaxed_in": "r²SCAN", "starting_structure": "a measured one from the Crystallography Open Database"}, "ground_state": {"method": "r²SCAN", "program": "dft", "energy_above_hull_meV_per_atom": 7, "magnetic_order": "ferrimagnetic", "kind_of_order_is_decided_in_this_method": false}, "notes_on_the_results": {"notes": ["Electrons, whose edge lies at the zone-boundary point k = (0.5, 0, 0): 4.74 mₑ along b, 48.2 at 7° from the normal to the ab plane and 230 at 7° from a, with a harmonic mean of 12.7. Their density-of-states mass, that of one band with both spins which would hold as many carriers as all their valleys do, is 9.32 mₑ. At the edge's own wavevector, the next band of its spin lies 0.03 eV higher. Among the states within 0.1 eV of the edge, that vertical distance falls to zero. The other spin's edge lies about 0.02 eV higher.", "Holes, whose edge lies at the zone-boundary point k = (0, 0.5, 0.5): 2.96 mₑ along b, 28.4 along a and 1400 normal to the ab plane, with a harmonic mean of 8.02. Their density-of-states mass, that of one band with both spins which would hold as many carriers as all their valleys do, is 6.55 mₑ. Two bands of one spin meet at the edge. The other spin's edge lies about 0.27 eV lower.", "HSE06 puts the conduction bottom at zone-boundary point k = (0, 0, 0.5), so the electrons' masses may differ from these.", "HSE06 puts the valence top at Γ, so the holes' masses may differ from these.", "The gap of these bands, 1.53 eV, is well under HSE06's, 4.02, but HSE06 can overstate the gaps of such compounds, so either may be the nearer.", "The remaining notes are on the crystal's structure and ground state.", "The magnetic order is undecided, since the lowest states are too close to rank with confidence.", "Without a U, the gap in r²SCAN of a compound with moments on an open d shell can be several times too narrow."]}, "run_times": {"this_property": ["r²SCAN single point with band energies, 7 runs (52 atoms, 60 k-points, spin-polarised): from 74 s (bands at 1 k-point) to 5.0 min (bands at 160 k-points) on 16 vCPUs (AMD EPYC), summing to 23 min.", "BoltzTraP2, band interpolation and Boltzmann transport (52 atoms, 18 bands, 105 irreducible k-points): 4 s on 4 vCPUs (AMD EPYC).", "Together these used 6.2 vCPU-hours."]}}